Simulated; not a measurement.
{"series": "On fluorinated α-Al₂O₃(0001), with 15.3 F per nm², a compound of Al hands one Cl to one Al atom, and leaves with one of the surface's halogen atoms", "what_changes": "the ligands that stay", "about": "These values are gathered from the members' own records, and the series may have further members that aren't given here. A pair of members is compared in the methods that have both. The methods disagree on it if two put it in opposite orders, each by more than any stated margin, and it's otherwise too close to tell if one is within that margin. Signs are counted likewise. A percentage is null where the mean size is within the margin. Agreement between methods doesn't show that they're right.", "quantities": [{"quantity": "the adsorption energy, in eV", "methods_and_checks": ["A model of a step in thermal atomic layer etching. Materials and reagents are varied systematically, so this pair needn't be a known or workable etch. A star marks what is bound to the surface. Each gas is the one written molecule, though some would condense or form dimers, as those of Al and Ga do strongly. Plane-wave PAW DFT on slabs in the DFT code, with no zero-point terms. A learned potential proposed the structures, r²SCAN+rVV10 converged them, and any other method is a single point on those. This sort missed our check against the temperatures at which chlorosilanes begin to exchange Cl for F on fluoride powders, which tests only an order. Over 14 cases, the path's highest point over the free reagent in r²SCAN+rVV10 put 16 of 22 like pairs (73%) in the measured order, where the mark was 75% and chance gives 50%. No other reagent or sort of surface was tested. Si(CH₃)₄, which doesn't react, lay above SiCl₄ on 5 of the 5 fluorides that have both values, where the mark was 5 of 6. No single step's measured barrier was found. RPBE has no dispersion term, so can put a state that dispersion binds, as it does a large adsorbed molecule, far too high. The methods' agreement is therefore also counted without it. A search with twice the effort and another seed led DFT to a highest saddle or a product over 0.1 eV lower in 8 of 28 repeated cases (by up to 1.19 eV), and to another sort of outcome in 3. On bare oxides alone, it found a lower one in 4 of 7. "], "members": [{"member": "AlCl(CH₃)₂", "note": "F* + AlCl(CH₃)₂ → Cl* + AlF(CH₃)₂. Its own record lists a doubt.", "r²SCAN+rVV10": -0.4, "HSE06-D3(BJ)": -0.51, "rev-vdW-DF2": -0.34, "RPBE": 0.23, "ωB97M-V": -0.43}, {"member": "AlCl₂(CH₃)", "note": "F* + AlCl₂(CH₃) → Cl* + AlFCl(CH₃). Its own record lists a doubt.", "r²SCAN+rVV10": -0.4, "HSE06-D3(BJ)": -0.51, "rev-vdW-DF2": -0.33, "RPBE": 0.24, "ωB97M-V": -0.42}, {"member": "AlCl₃", "note": "F* + AlCl₃ → Cl* + AlFCl₂. Its own record lists a doubt.", "r²SCAN+rVV10": -0.41, "HSE06-D3(BJ)": -0.52, "rev-vdW-DF2": -0.31, "RPBE": 0.36, "ωB97M-V": -0.44}], "agreement": {"margin": 0.03, "all methods but RPBE": {"on_each_member's_sign": {"agree": 3, "disagree": 0}, "on_each_pair's_order": {"agree": 0, "disagree": 0, "too_close_to_tell": 3}}, "all methods": {"on_each_member's_sign": {"agree": 0, "disagree": 3}, "on_each_pair's_order": {"agree": 0, "disagree": 0, "too_close_to_tell": 3}}, "HSE06-D3(BJ) against r²SCAN+rVV10": {"on_each_member's_sign": {"agree": 3, "disagree": 0}, "on_each_pair's_order": {"agree": 0, "disagree": 0, "too_close_to_tell": 3}, "mean_difference": -0.11, "mean_absolute_difference_as_percent_of_the_mean_size": 27.3, "mean_absolute_difference_in_changes_between_members_as_percent_of_their_mean_size": null}, "rev-vdW-DF2 against r²SCAN+rVV10": {"on_each_member's_sign": {"agree": 3, "disagree": 0}, "on_each_pair's_order": {"agree": 0, "disagree": 0, "too_close_to_tell": 3}, "mean_difference": 0.0767, "mean_absolute_difference_as_percent_of_the_mean_size": 19.0, "mean_absolute_difference_in_changes_between_members_as_percent_of_their_mean_size": null}, "ωB97M-V against r²SCAN+rVV10": {"on_each_member's_sign": {"agree": 3, "disagree": 0}, "on_each_pair's_order": {"agree": 0, "disagree": 0, "too_close_to_tell": 3}, "mean_difference": -0.0267, "mean_absolute_difference_as_percent_of_the_mean_size": 6.6, "mean_absolute_difference_in_changes_between_members_as_percent_of_their_mean_size": null}, "RPBE against r²SCAN+rVV10": {"on_each_member's_sign": {"agree": 0, "disagree": 3}, "on_each_pair's_order": {"agree": 0, "disagree": 0, "too_close_to_tell": 3}, "mean_difference": 0.68, "mean_absolute_difference_as_percent_of_the_mean_size": 168.6, "mean_absolute_difference_in_changes_between_members_as_percent_of_their_mean_size": null}}}, {"quantity": "the reaction energy, in eV", "methods_and_checks": ["A model of a step in thermal atomic layer etching. Materials and reagents are varied systematically, so this pair needn't be a known or workable etch. A star marks what is bound to the surface. Each gas is the one written molecule, though some would condense or form dimers, as those of Al and Ga do strongly. Plane-wave PAW DFT on slabs in the DFT code, with no zero-point terms. A learned potential proposed the structures, r²SCAN+rVV10 converged them, and any other method is a single point on those. This sort missed our check against the temperatures at which chlorosilanes begin to exchange Cl for F on fluoride powders, which tests only an order. Over 14 cases, the path's highest point over the free reagent in r²SCAN+rVV10 put 16 of 22 like pairs (73%) in the measured order, where the mark was 75% and chance gives 50%. No other reagent or sort of surface was tested. Si(CH₃)₄, which doesn't react, lay above SiCl₄ on 5 of the 5 fluorides that have both values, where the mark was 5 of 6. No single step's measured barrier was found. RPBE has no dispersion term, so can put a state that dispersion binds, as it does a large adsorbed molecule, far too high. The methods' agreement is therefore also counted without it. A search with twice the effort and another seed led DFT to a highest saddle or a product over 0.1 eV lower in 8 of 28 repeated cases (by up to 1.19 eV), and to another sort of outcome in 3. On bare oxides alone, it found a lower one in 4 of 7. "], "members": [{"member": "AlCl(CH₃)₂", "note": "F* + AlCl(CH₃)₂ → Cl* + AlF(CH₃)₂. The surface after is in the lowest form that was found with the ligand on that atom, and not the path's own. Its own record lists a doubt.", "r²SCAN+rVV10": 0.93, "rev-vdW-DF2": 0.86, "RPBE": 1.09, "HSE06-D3(BJ)": 0.81, "ωB97M-V": 0.85}, {"member": "AlCl₂(CH₃)", "note": "F* + AlCl₂(CH₃) → Cl* + AlFCl(CH₃). The surface after is in the lowest form that was found with the ligand on that atom, and not the path's own. Its own record lists a doubt.", "r²SCAN+rVV10": 0.91, "rev-vdW-DF2": 0.84, "RPBE": 1.07, "HSE06-D3(BJ)": 0.78, "ωB97M-V": 0.83}, {"member": "AlCl₃", "note": "F* + AlCl₃ → Cl* + AlFCl₂. The surface after is in the lowest form that was found with the ligand on that atom, and not the path's own. Its own record lists a doubt.", "r²SCAN+rVV10": 0.92, "rev-vdW-DF2": 0.86, "RPBE": 1.08, "HSE06-D3(BJ)": 0.79, "ωB97M-V": 0.84}], "agreement": {"margin": 0.03, "all methods but RPBE": {"on_each_member's_sign": {"agree": 3, "disagree": 0}, "on_each_pair's_order": {"agree": 0, "disagree": 0, "too_close_to_tell": 3}}, "all methods": {"on_each_member's_sign": {"agree": 3, "disagree": 0}, "on_each_pair's_order": {"agree": 0, "disagree": 0, "too_close_to_tell": 3}}, "rev-vdW-DF2 against r²SCAN+rVV10": {"on_each_member's_sign": {"agree": 3, "disagree": 0}, "on_each_pair's_order": {"agree": 0, "disagree": 0, "too_close_to_tell": 3}, "mean_difference": -0.0667, "mean_absolute_difference_as_percent_of_the_mean_size": 7.2, "mean_absolute_difference_in_changes_between_members_as_percent_of_their_mean_size": null}, "HSE06-D3(BJ) against r²SCAN+rVV10": {"on_each_member's_sign": {"agree": 3, "disagree": 0}, "on_each_pair's_order": {"agree": 0, "disagree": 0, "too_close_to_tell": 3}, "mean_difference": -0.127, "mean_absolute_difference_as_percent_of_the_mean_size": 13.8, "mean_absolute_difference_in_changes_between_members_as_percent_of_their_mean_size": null}, "ωB97M-V against r²SCAN+rVV10": {"on_each_member's_sign": {"agree": 3, "disagree": 0}, "on_each_pair's_order": {"agree": 0, "disagree": 0, "too_close_to_tell": 3}, "mean_difference": -0.08, "mean_absolute_difference_as_percent_of_the_mean_size": 8.7, "mean_absolute_difference_in_changes_between_members_as_percent_of_their_mean_size": null}, "RPBE against r²SCAN+rVV10": {"on_each_member's_sign": {"agree": 3, "disagree": 0}, "on_each_pair's_order": {"agree": 0, "disagree": 0, "too_close_to_tell": 3}, "mean_difference": 0.16, "mean_absolute_difference_as_percent_of_the_mean_size": 17.4, "mean_absolute_difference_in_changes_between_members_as_percent_of_their_mean_size": null}}}]}